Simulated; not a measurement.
{"formula": "Mn2TeO6", "space_group": "P4_2/mnm", "property": "relaxed structure and formation energy", "method": {"name": "r²SCAN+U (U = 1.7 eV on Mn)", "program": "dft", "known_error": "On oxides and halides with a U in our tests, it missed measured formation enthalpies by 0.03 eV per atom and volumes by 1% on average. Its competing phases and elements may have used any of our builds. Put on one zero, their energies agreed within 0.13 meV per atom in nine of ten, but about one magnetic run in fifty ended in another state."}, "notes": ["A learned potential took the relaxation's first steps, and DFT finished it. No distortion of lower symmetry was looked for, except any that an order of spins or orbitals brings, so the crystal may be unstable against one.", "The values with spin–orbit coupling rest on a further run, with no atom moved and the spins started along c. All the others leave it out.", "The hull is built from a list of measured and predicted phases of these elements, in the same method. Most of those were relaxed by a learned potential and then loosely by DFT, which in a few left the potential's cell as it was.", "The energies of the metals with a U, and of O₂, F₂ and Cl₂, each have a shift that is fitted to measured formation enthalpies.", "A label such as O1 counts that element's sites, in the structure's order.", "The formation energy is relative to Mn's fitted energy, trigonal Te and O₂'s fitted energy.", "The relaxed crystal is itself among the listed phases, one from the Materials Project.", "In our tests on oxides, the gap in r²SCAN with a U missed measured ones by 0.5 eV on average, and was about as often too wide as too narrow.", "r²SCAN+U can choose the wrong magnetic order, or give one to a crystal that really has none."], "caution": "Some of these results are doubtful; see the notes after them.", "structure": {"cell": {"a": 4.718, "c": 8.861}, "sites": [["Mn", "4e", 0, 0, 0.3349], ["Te", "2a", 0, 0, 0], ["O", "4f", 0.2996, 0.2996, 0], ["O", "8j", 0.3147, 0.3147, 0.3348]], "relaxed_in": "r²SCAN+U (U = 1.7 eV on Mn)", "before_relaxation": {"source": "a calculated one from the Materials Project", "space_group": "P4_2/mnm", "cell": {"a": 4.606, "c": 9.078}, "sites": [["Mn", "4e", 0, 0, 0.3344], ["Te", "2a", 0, 0, 0], ["O", "4f", 0.2989, 0.2989, 0], ["O", "8j", 0.3086, 0.3086, 0.3366]]}}, "values": {"formation_energy_eV_per_atom": -1.663, "energy_above_hull_meV_per_atom": 0, "band_gap_eV": 1.07, "gap_is_direct": false, "least_direct_gap_eV": 1.1, "density_g_per_cm3": 5.61, "volume_Å3_per_atom": 10.96, "magnetic_order": "antiferromagnetic", "kind_of_order_is_decided_in_this_method": true, "net_moment_μB_per_formula_unit": 0.0, "formation_energy_with_spin_orbit_eV_per_atom": -1.655, "band_gap_with_spin_orbit_eV": 1.06, "dimensions_of_bonding": 3, "is_polar": false, "nearest_neighbours_Å": {"Te–O": 1.92, "Mn–O": 1.95}, "neighbours": {"Mn": "6 O (2 at 1.95, 2 at 1.98 and 2 at 2.10 Å) [MnO₆ octahedron, angles 79 to 98°]", "Te": "6 O (4 at 1.92 and 2 at 2.00 Å) [TeO₆ octahedron, angles 80 to 100°]", "O1": "2 Mn at 1.98 Å and 1 Te at 2.00 Å", "O2": "1 Te at 1.92 Å and 2 Mn at 1.95 and 2.10 Å"}, "shortest_distances_of_other_pairs_Å": {"Mn–Mn": 2.93}, "lowest_mixture_of_other_formulas": [{"formula": "Mn3TeO8", "space_group": "P1", "share_of_atoms": 0.8, "formation_energy_eV_per_atom": -1.678, "structure_is_from": "OQMD"}, {"formula": "Mn(TeO3)2", "space_group": "P2_1/c", "share_of_atoms": 0.2, "formation_energy_eV_per_atom": -1.404, "structure_is_by_analogy": true}], "energy_above_that_mixture_meV_per_atom": -40}, "measured": ["Measured: density 5.72 g/cm³ (trirutile, powder, X-ray density).", "Measured: density 5.69 g/cm³ (trirutile, powder, 293 K, pycnometry)."], "notes_on_the_results": {"notes": ["Through its 6 O, Mn shares edges with 1 Mn and 1 Te, and corners with 4 Mn (Mn–O–Mn 129°) and 4 Te. Through its 6 O, Te shares edges with 2 Mn, and corners with 8 Mn.", "Another structure of this formula, one from our own calculations in space group P312, lies 2 meV per atom below the crystal, which counts as a tie, and its volume is about 3% larger.", "Occupations of the d shells' natural orbitals, out of 1 for each spin, with U = 1.7 eV on Mn: Mn, majority 1.00, 0.99 × 2, 0.94, 0.51 and minority 0.22, 0.15, 0.07, 0.06, 0.05.", "The electrons with a U may settle in several states, and this is the lowest that a search found in this cell.", "The band gap is indirect, from a point near k = (0.27, 0.01, 0.5) to a point near k = (0.09, 0.02, 0.5). At their nearest, the two edges' k-points lie 0.24 Å⁻¹ apart. The least direct gap lies at a point near k = (0.22, 0.01, 0.5). Here k is in the reciprocal axes of the conventional cell."]}, "run_times": {"relaxation_and_ground_state": ["The learned potential PET-OMat, first guess at the structure, which DFT may not use (18 atoms): 11 s on 4 vCPUs (Intel Xeon).", "r²SCAN+U single point, 21 runs (spin-polarised): from 8 s (18 atoms, 64 k-points, light settings) to 57 s (36 atoms, 32 k-points, light settings) on 4 vCPUs, summing to 9.6 min.", "r²SCAN+U search for the lowest filling of the orbitals, 2 runs (18 atoms, 18 k-points, spin-polarised, light settings): 16 to 20 s each on 4 vCPUs.", "r²SCAN+U relaxation (18 atoms, 100 k-points, spin-polarised, 6 steps): 4 s on one H100 GPU.", "r²SCAN+U relaxation, 2 runs (spin-polarised): 77 s (18 atoms, 75 k-points, 5 steps) and 4.3 min (36 atoms, 54 k-points, 6 steps) on 4 vCPUs (Intel Xeon).", "r²SCAN+U single point with band energies, 4 runs (18 atoms, spin-polarised): from 22 s (36 k-points, bands at 15 k-points) to 2.0 min (192 k-points, bands at 30 k-points) on 4 vCPUs (Intel Xeon), summing to 4.8 min.", "r²SCAN+U+SOC single point with band energies (18 atoms, 36 k-points, bands at 15 k-points): 17 s on 16 vCPUs (Intel Xeon).", "Together these used 88 vCPU-minutes and 4 s of an H100."]}}